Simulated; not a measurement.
{"formula": "Li8CoO6", "space_group": "P6_3cm", "property": "orbital make-up of the electronic states", "method": {"name": "r²SCAN+U (U = 2.3 eV on Co), with Löwdin's projections of the states", "program": "our DFT code", "known_error": "In our tests on eleven compounds of Cr to Ni, VASP's U, which acts on other orbitals than our DFT code's, gave the d states 1 to 9 points more of the valence edge, in one made the lowest empty state another band's, and moved the d states' centre up by up to 0.4 eV and the anion's p down by up to 0.6 in the five where those were compared, while another choice of orbitals often changes a share by 10 to 60% of itself."}, "notes": ["Our DFT code projects the states on free atoms' orbitals, made orthogonal by Löwdin's method, and our own script averages over energy, so counts and shares are approximate.", "A shell's centre is the mean energy of the middle 80% of its filled states, over all its element's atoms, and its marks are the means around their 10% and 90% points. Its count includes its share of the bonds, so a formally empty shell has one too.", "What a shell has below the lowest energy that is counted, as in the 2s bands of N, O and F, is left out, so its count can be short.", "Energies are from the valence-band top, and states are counted down to −12 eV. A shell may have gaps between its marks, so its centre is a mean and needn't be a level. Weight in a distant band can pull a mark far out, and the centre too.", "The U lowers the filled states of the shell that it acts on and raises the empty ones, so these figures depend on its size.", "The shares of the highest filled and the lowest empty state are means over any states that are degenerate with them. Those within 0.3 eV can differ, since a flatter band nearby can outweigh that state.", "The rest of the states lies in shells that aren't named, such as most elements' outer s, or in no orbital, as between the atoms. Most metals' empty p shells aren't projected on, so their neighbours' counts and shares take in part of that weight.", "The remaining notes are on the crystal's structure and ground state.", "In our tests on oxides, the gap in r²SCAN with a U missed measured ones by 0.5 eV on average, and was about as often too wide as too narrow.", "r²SCAN+U can choose the wrong magnetic order, or give one to a crystal that really has none."], "caution": "The crystal's structure or ground state is in some doubt; see the notes after the results.", "structure": {"cell": {"a": 5.475, "c": 10.711}, "sites": [["Li", "4b", "1/3", "2/3", 0], ["Li", "6c", 0.3135, 0, 0.139], ["Li", "6c", 0.3912, 0, 0.7788], ["Co", "2a", 0, 0, 0.4106], ["O", "2a", 0, 0, 0.2395], ["O", "4b", "1/3", "2/3", 0.1902], ["O", "6c", 0.3123, 0, 0.9575]], "relaxed_in": "r²SCAN+U (U = 2.3 eV on Co)", "starting_structure": "a calculated one from the Materials Project"}, "values": {"filled_shells": {"Co 3d": {"electrons_per_atom": 6.7, "centre_eV": -5.47, "lower_mark_eV": -6.9, "upper_mark_eV": -1.6}, "O 2p": {"electrons_per_atom": 5.3, "centre_eV": -1.78, "lower_mark_eV": -3.8, "upper_mark_eV": -0.3}}, "shares_within_0.3_eV_of_the_valence_band_top_percent": {"O 2p": 95, "Co 3d": 1, "the rest": 3}, "shares_within_0.3_eV_of_the_conduction_band_bottom_percent": {"Co 3d": 68, "O 2p": 30, "the rest": 2}, "shares_of_the_highest_filled_state_percent": {"O 2p": 95, "Co 3d": 3, "the rest": 2}, "shares_of_the_lowest_empty_state_percent": {"Co 3d": 70, "O 2p": 27, "the rest": 3}, "other_spins_edge_below_the_valence_band_top_eV": 0.01, "other_spins_edge_above_the_conduction_band_bottom_eV": 3.71, "top_and_bottom_have_opposite_spins": true}, "ground_state": {"method": "r²SCAN+U", "program": "our DFT code", "energy_above_hull_meV_per_atom": 26, "magnetic_order": "ferromagnetic", "kind_of_order_is_decided_in_this_method": false}, "notes_on_the_results": {"notes": ["The remaining notes are on the crystal's structure and ground state.", "Learned potentials relaxed some other structures of this formula and put them higher, and DFT didn't calculate them, so one may still be lower."]}, "run_times": {"this_property": ["Our DFT code, r²SCAN+U single point with density of states (30 atoms, 108 k-points, 864-point k-mesh for the density of states, spin-polarised): 61 s on 16 vCPUs (AMD EPYC)."]}}